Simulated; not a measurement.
{"formula": "Al2Te2Se", "space_group": "Imm2", "property": "electronic permittivity and Born charges", "method": {"name": "HSE06 perturbation theory, with the ions held, on the structure from r²SCAN+rVV10", "program": "dft", "known_error": "In our tests of HSE06 on 19 crystals without moments, the electronic permittivity was typically 2% from the measured one, and at worst 35% too low."}, "notes": ["The indices and the reflectance, at normal incidence, hold well below the gap and above the vibrations, and the polarisability is by Clausius and Mossotti's relation. A single permittivity is a mean over directions, and the single index and the reflectance follow from the mean electronic permittivity. The principal indices are listed lowest first, and the birefringence is their spread.", "Tensors have x along a and y in the plane of a and b, and a Born tensor is that of the atom at its site's listed position, with a row for each direction of the field.", "The structure's stability wasn't tested in HSE06.", "The values leave out spin–orbit coupling.", "The remaining notes are on the crystal's structure and ground state.", "The gap in r²SCAN+rVV10 is typically 20 to 30% too narrow, by our tests."], "values": {"electronic_permittivity": 6.35, "refractive_index": 2.52, "principal_refractive_indices": [2.475, 2.532, 2.554], "birefringence": 0.08, "reflectance_below_the_gap": 0.187, "electronic_polarisability_Å3_per_formula_unit": 22.8, "electronic_permittivity_tensor": [[6.52, 0, 0], [0, 6.41, 0], [0, 0, 6.12]], "born_charges_e": [{"site": "Al", "mean": 2.48, "tensor": [[2.6, 0, 0], [0, 2.6, -0.58], [0, 0.64, 2.23]]}, {"site": "Te", "mean": -1.56, "tensor": [[-2.1, 0, 0], [0, -1.13, -0.61], [0, -0.5, -1.45]]}, {"site": "Se", "mean": -1.84, "tensor": [[-1.01, 0, 0], [0, -2.94, 0], [0, 0, -1.56]]}]}, "structure": {"cell": {"a": 4.132, "b": 12.202, "c": 5.91}, "sites": [["Al", "4d", 0, 0.1529, 0], ["Te", "4d", 0, 0.3427, 0.2169], ["Se", "2a", 0, 0, 0.2362]], "relaxed_in": "r²SCAN+rVV10", "starting_structure": "a calculated one, made by putting other elements into a structure from the Materials Project or the Crystallography Open Database and relaxing it with the learned potential PET-OMat"}, "ground_state": {"method": "r²SCAN+rVV10", "program": "dft", "energy_above_hull_meV_per_atom": 22, "magnetic_order": "none"}, "run_times": {"this_property": ["HSE06 single point (5 atoms, 36 k-points): 14 s on 16 vCPUs (Intel Xeon).", "HSE06 DFPT permittivity and Born charges with their ground state (5 atoms, 36 k-points, further k-points of its own for the field's response): 75 s on 16 vCPUs (AMD EPYC).", "Together these used 24 vCPU-minutes."]}}